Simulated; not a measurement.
{"property": "formation energy and charge levels of a defect in a 2D semiconductor or insulator", "host": "monolayer WS₂ (2H)", "formula": "WS2", "defect": "an adatom of Cs", "symbol": "Cs_ad", "series": ["Adatoms on monolayer WS₂, with what is put in changing", "Monolayers with Cs as an adatom, with the host changing"], "method": "Plane-wave PAW DFT in our DFT code, on a free-standing monolayer that repeats only in its plane, with no symmetry and no vibrations. r²SCAN+rVV10 made 70 rough relaxations in a cell of 48 sites at one k-point, from different sites, remade bonds, random moves and net spins, and from the lowest neutral shapes among 120 relaxations in the learned potential PET-MAD and in another. r²SCAN+rVV10 relaxed the lowest few at each charge in the main cell of 108 sites at Γ, and HSE06, which has no dispersion here, relaxed the lowest few of those, and each charge's shape at the next. r²SCAN+rVV10 also tried HSE06's lowest. rev-vdW-DF2 relaxed only r²SCAN+rVV10's lowest, or failing that HSE06's. Each of these three functionals has its own lattice, which is held. Forces were brought under 0.025 eV/Å. The charges from −2 to +2 were tried. The screened hybrid is a single point on HSE06's structure. It is r²SCAN with a share of exact exchange that follows the sheet's calculated screening, from 7% at short range to 100% at long range. Spin–orbit coupling is only in the values that name it, which are single points with any moment along the normal. Each listed charge's lowest state in the main cell was tested by our DFT code's search for lower electronic states. A charged cell is corrected to a lone defect by our own form of the dielectric-slab correction (after Komsa and others, Phys. Rev. X 4, 031044), with r²SCAN+rVV10's static polarisabilities and the far atoms' potentials.", "lab_check_and_known_error": "This kind missed its lab check for levels, sites and ionisation energies, and passed it for the type of doping. The levels were measured by tunnelling in Mo and W dichalcogenides on substrates, while these sheets are free, and are themselves uncertain by 0.1 to 0.35 eV. With spin–orbit shifts added, HSE06's one-electron levels missed 21 measured depths by 0.30 eV on average (14% of the gap, against a mark of 10%), mostly by being shallower, and ordered 87% of clearly different pairs rightly. Its charge transition levels missed 12 by 0.29 eV (15%), the screened hybrid's by 0.27 (14%), and both ordered only 55% rightly. HSE06 had the measured type of doping in 24 of 26 cases, and the site, shape or spin in 10 of 14, some of them measured on thicker crystals, and two hosts' ionisation energies missed by 3% on average. Before doubtful measurements were set aside those were 25 of 29, 10 of 15 and, for three hosts, 6%. No formation energy was checked against a measurement. In r²SCAN+rVV10, and mostly in Mo and W dichalcogenides, a cell about twice as large moved formation energies and levels by 0.02 eV on average (under 1% of the mean energy or gap), though a shallow carrier's can move by 0.2. In that functional VASP repeated 49 formation energies to 0.02 eV on average (0.7% of their mean size), and 99 levels to under 0.01 eV (0.3% of the gap). In 59 cases from across this kind, a search with three times the starts found an HSE06 state that was over 0.1 eV lower (4% of a typical gap) at 10 of 195 charges, by up to 0.85 eV, though at none in a Mo or W dichalcogenide.", "definitions": "A defect counts as named while its guests stay near their sites and no other atom leaves its own by most of a bond. Other defects of the same atoms, such as swaps, weren't searched in full. Charge transition levels are thermodynamic, between the lowest shapes and spins found at each charge, and include the weakly screened energy of charging a sheet in vacuum. Of the band gaps, only the screened hybrid's and G₀W₀'s have that energy too, so a level just beyond another method's edge (a negative depth) can be inside a free sheet's gap. The screened hybrid's depths can be a few tenths of an eV too large, as its gap is mostly wider than G₀W₀'s and lacks spin–orbit coupling. A substrate or a dielectric would narrow the gap, and make donors and acceptors shallower. A carrier spreads over the cell if its mean weight on the outer half of the atoms is over 60% of that on all. A charge that is only such a carrier isn't counted, and a method that doesn't hold a charge has no value for its levels. A defect that is positive at mid-gap acts as a donor, and one that is negative as an acceptor, while a neutral one may still be a deep trap. There two charges are given where a level lies within 0.1 eV, and a neutral defect's spread carrier counts as given up. The screening length is 2π times the in-plane polarisability. One-electron levels are Kohn–Sham eigenvalues above that method's valence band, aligned by the far atoms with no charge correction. They're among the ten bands on either side of the last filled one, less those that spread over the cell. Without spin or spin–orbit coupling each holds two electrons. HSE06's solid reservoirs have r²SCAN+rVV10's cells, which are scaled to its own minimum unless they hold layers, chains or molecules. In a limit that is rich in one of the host's elements, the monolayer sets the other's, and no further compound is considered. A method in which the monolayer is unstable against its elements has no such limits. Heights count from the bent sheet, and nearest atoms are in Å from the defect's middle, with z along the normal. Moments are Hirshfeld's. A small v is a vacancy.", "notes": ["At the charge +2 a relaxation of the main cell gave no result in r²SCAN+rVV10, so a state or a level may be missing.", "At the charge -1, r²SCAN+rVV10 didn't hold a further electron at the defect.", "At the charge -2, r²SCAN+rVV10 didn't hold a further electron at the defect."], "host_values": {"lattice_constants_Å": {"HSE06": [3.159], "r²SCAN+rVV10": [3.17], "rev-vdW-DF2": [3.173]}, "bonds_in_HSE06_Å": {"W–S": [2.4]}, "band_gap_eV": {"HSE06": 2.36, "screened hybrid": 2.93, "r²SCAN+rVV10": 1.97, "rev-vdW-DF2": 1.86, "r²SCAN+rVV10 with spin–orbit coupling": 1.71, "G₀W₀ from r²SCAN, on HSE06's structure": 2.7}, "valence_band_from_the_vacuum_eV": {"HSE06": -6.11, "screened hybrid": -6.43, "r²SCAN+rVV10": -5.95, "rev-vdW-DF2": -5.93, "r²SCAN+rVV10 with spin–orbit coupling": -5.72}, "static_screening_length_in_r²SCAN+rVV10_Å": 37.7, "formation_energy_eV_per_formula_unit": {"HSE06": -2.74, "r²SCAN+rVV10": -2.55, "rev-vdW-DF2": -2.49}}, "formation_energy_when_neutral_eV": {"caution": "Some of these results are doubtful; see the notes after them.", "from bcc Cs": {"HSE06": -0.73, "r²SCAN+rVV10": -1.11, "rev-vdW-DF2": -0.88}, "notes_on_the_results": {"caution": ["A carrier spreads over the cell, so this value depends on the cell's size. In r²SCAN+rVV10 it moves by +0.33 eV from Γ to the zone's boundary."]}}, "energy_released_as_the_free_neutral_atom_joins_the_sheet_eV": {"HSE06": 1.41, "r²SCAN+rVV10": 1.88, "rev-vdW-DF2": 1.59}, "charge_with_the_Fermi_level_at_mid_gap": {"HSE06": "+1", "screened hybrid": "+1", "r²SCAN+rVV10": "+1", "rev-vdW-DF2": "+1"}, "charges_stable_within_the_gap": {"HSE06": [1, 0], "screened hybrid": [1, 0]}, "charge_transition_levels": [{"transition": "(+1/0)", "caution": "Some of these results are doubtful; see the notes after them.", "from_the_vacuum_eV": {"HSE06": -4.19, "screened hybrid": -4.24, "r²SCAN+rVV10": -4.35, "rev-vdW-DF2": -4.42, "r²SCAN+rVV10 with spin–orbit coupling": -4.37}, "above_the_valence_band_eV": {"HSE06": 1.92, "screened hybrid": 2.19, "r²SCAN+rVV10": 1.6, "rev-vdW-DF2": 1.51, "r²SCAN+rVV10 with spin–orbit coupling": 1.35}, "below_the_conduction_band_eV": {"HSE06": 0.44, "screened hybrid": 0.74, "r²SCAN+rVV10": 0.37, "rev-vdW-DF2": 0.36, "r²SCAN+rVV10 with spin–orbit coupling": 0.36}, "notes_on_the_results": {"caution": ["A carrier spreads over the cell, so this is a shallow, band-like level whose depth is mostly set by the cell's size, above all in the screened hybrid. In r²SCAN+rVV10 it moves by +0.32 eV from Γ to the zone's boundary."]}}], "agreement_of_the_methods": "HSE06, r²SCAN+rVV10 and rev-vdW-DF2 agree on the sign of the formation energy from the elements, and span 0.38 eV, or 34% of the largest. HSE06, screened hybrid, r²SCAN+rVV10 and rev-vdW-DF2 agree on its charge at mid-gap. From the vacuum, the 4 functionals' (+1/0) levels span 0.23 eV, or 10% of HSE06's gap.", "states": [{"charge": 1, "method": "HSE06", "net_spin_μB": 0, "structure": "One Cs lies 3.10 Å beyond the sheet's outer plane of atoms, in line with a site of W along the normal, with 3 S at 3.61 Å and 1 W at 4.66 Å.", "Bader_charges_e": ["Cs +0.94"], "one_electron_levels_in_the_gap_eV": {"HSE06": [], "r²SCAN+rVV10 with spin–orbit coupling": []}, "charge_correction_eV": 1.26, "nearest_atoms": ["Cs 0.00 0.00 4.67", "S 0.00 1.83 1.57", "S 1.59 -0.92 1.57", "S -1.59 -0.92 1.57", "W 0.00 0.00 0.01"]}, {"charge": 0, "method": "HSE06", "net_spin_μB": 1, "structure": "One Cs lies 2.89 Å beyond the sheet's outer plane of atoms, in line with a site of W along the normal, with 3 S at 3.44 Å and 1 W at 4.45 Å.", "largest_moments_μB": ["W 0.10", "W 0.07", "W 0.07", "W 0.07", "W 0.07", "W 0.07", "W 0.07"], "Bader_charges_e": ["Cs +0.91"], "electrons_spread_over_the_cell": 1, "one_electron_levels_in_the_gap_eV": {"HSE06": [], "r²SCAN+rVV10 with spin–orbit coupling": []}, "nearest_atoms": ["Cs 0.00 0.00 4.46", "S 0.00 1.84 1.55", "S 1.59 -0.92 1.55", "S -1.59 -0.92 1.55", "W 0.00 0.00 0.00"]}], "run_times": ["r²SCAN+rVV10 single point in our DFT code (48 atoms): 13 s on 4 vCPUs (AMD EPYC).", "r²SCAN+rVV10 rough relaxations of the search, up to eight in turn, in our DFT code, 17 runs (49 atoms): 47 to 10,035 s each on 4 vCPUs (AMD EPYC, Intel Xeon).", "relaxations with a learned potential, and not DFT (49 atoms): 12 s on one shared H100.", "relaxations with the learned potential PET-MAD, and not DFT (49 atoms): 65 s on 16 vCPUs (Intel Xeon).", "r²SCAN+rVV10 single point in our DFT code, 4 runs (108 to 109 atoms): 21 to 108 s each on 16 vCPUs (AMD EPYC, Intel Xeon).", "r²SCAN+rVV10 relaxation in our DFT code, 7 runs (109 atoms): 71 to 848 s each on 16 vCPUs (AMD EPYC, AMD EPYC 9755, Intel Xeon).", "HSE06 single point in our DFT code (108 atoms): 15 s on one H200.", "HSE06 relaxation in our DFT code, 4 runs (109 atoms): 130 to 510 s each on 16 vCPUs (AMD EPYC, AMD EPYC 9755).", "HSE06 search for a lower electronic state in our DFT code, 2 runs (109 atoms): 59 to 70 s each on one H100.", "r²SCAN+rVV10 search for a lower electronic state in our DFT code, 2 runs (109 atoms): 142 to 312 s each on 16 vCPUs (AMD EPYC, Intel Xeon).", "screened hybrid single point in our DFT code (108 atoms): 20 s on one H200.", "screened hybrid single point with a search for a lower electronic state in our DFT code, 2 runs (109 atoms): 32 to 126 s each on one H100.", "rev-vdW-DF2 single point in our DFT code (108 atoms): 19 s on 16 vCPUs (AMD EPYC).", "rev-vdW-DF2 relaxation with a search for a lower electronic state in our DFT code, 2 runs (109 atoms): 73 to 137 s each on 16 vCPUs (AMD EPYC, Intel Xeon).", "r²SCAN+rVV10 spin–orbit single point in our DFT code (108 atoms): 9 s on one H200.", "r²SCAN+rVV10 spin–orbit single point with a search for a lower electronic state in our DFT code, 2 runs (109 atoms): 20 to 42 s each on one H100."]}